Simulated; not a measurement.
{"material": "amorphous SiO₂/largely crystalline HfO₂ with an oxide layer of 50% Ca and 50% U", "family": "dipole layers between amorphous silica and largely crystalline hafnia", "design": {"dopant": "U", "codopant": "Ca", "share": 50}, "added_cations_1e14_per_cm2": {"Ca": 3.63, "U": 3.63}, "method": "Learned potentials made this structure. NEP89 quenched the two films, and PET-MAD relaxed them, and then, with every mass set to 25 u, melted the middle of the stack at 5000 K, held it at 3200 K for 4.5 ps, cooled it to 1400 K in 9 ps and then to 100 K, and relaxed it. r²SCAN at 500 eV (PAW, Γ point, dipole correction) then relaxed it for up to 12 steps, towards 0.12 eV/Å. Atoms tagged 0 stayed where the potentials put them, and those tagged 2 moved as one body. The undoped stacks' and crystalline oxides' values were calculated beforehand in the DFT code, with the same PAW files. A threshold shift is the vacuum step of a blank, which is the same stack with a layer of HfO₂, less this stack's.", "check_against_measurements": "This method missed its check: for six elements, differences between mean shifts were 0.32 V off, where 0.25 was allowed and predicting no change gives 0.44. That supports a large change's direction, and not its size. The other quantities are unchecked. No measured shift was compared for Ca. No measured shift was compared for U.", "limits": "There is no silicon channel, gate metal or fixed charge, and the layer was put at the interface by hand. The potentials have no explicit long-range electrostatics. PET-MAD's energies favour large dipoles more than r²SCAN's do, so it probably exaggerates differences between layers. The slab's free faces can set its gap. The melt's height is fixed by an assumed volume for each oxide, which the added thickness mostly repeats.", "note": "This is one small glass. Its step scatters from glass to glass by 0.6 to 1.2 V, depending on the layer, so only the mean of many is a prediction. A state's shares are as the DFT code divides it among the atoms, and another division would give other shares.", "zero_of_the_shifts": "The blank only adds HfO₂ to HfO₂, which should shift nothing, yet its vacuum step lies 0.26 ± 0.05 V from that of the stack with no layer, for an unknown cause. So the zero of these shifts is unsure by about that much, and those from the blank were mostly more negative than the measured ones.", "threshold_shift_of_all_cells_V": {"mean": -0.321, "standard_error": 0.074, "cells": 124, "mean_from_the_stack_with_no_layer": -0.041}, "r2SCAN": {"vacuum_step_hafnia_less_silica_eV": 0.959, "slab_gap_eV": 1.338, "highest_filled_state_shares": {"Si": 0.0, "O": 0.94, "Hf": 0.06, "Ca": 0.0, "U": 0.0}, "lowest_empty_state_shares": {"Si": 0.0, "O": 0.1, "Hf": 0.0, "Ca": 0.0, "U": 0.89}, "threshold_shift_V": -1.355, "largest_force_left_eV_per_angstrom": 0.167, "dopants": {"Ca": {"effective_coordination_number": 4.94, "oxygen_bond_angstrom": 2.33, "share_of_its_oxygens_on_Si": 0.5, "share_of_its_oxygens_on_Hf": 0.36}, "U": {"effective_coordination_number": 4.24, "oxygen_bond_angstrom": 1.999, "share_of_its_oxygens_on_Si": 0.11, "share_of_its_oxygens_on_Hf": 0.58}}, "Si_O_Si_bridges": 43, "oxygens_on_one_Si": 10, "O_O_bonds": 0}, "structure_from_the_learned_potentials": {"cell_angstrom": [10.5, 10.5, 31.0], "elements": "Si O O Si Si Si Si O O Si Si O Si O O O O O O Si O O Si O O O O Si O Si O Si O O O O O O Si O O O Si O Si O Si Si O Si O Si Si O O Si O O O O O O O Si O Si O O O O O O O O O O Hf O O O O O O Hf Hf O Hf Hf Hf Hf O Hf O O Hf Hf Hf O O O O O O Hf Hf O O O O O O O Hf O O Hf O O O O O Hf O Hf O O O O O O O Hf O Hf O Hf Hf O O O Hf O Hf Hf Ca Ca Ca O O O O Ca U O U O O U O O O O O U O O O O", "tags": "111001111100101010001101100110101000101010111000011100101001101101110101111211211211111112111211211121221121112122111221211122121221121121112211111111111111111111111111", "positions_angstrom": [[4.49, 6.784, 16.025], [5.052, 4.649, 10.762], [6.213, 8.113, 11.869], [3.596, 3.694, 6.829], [5.059, 10.08, 8.649], [6.068, 4.389, 15.051], [1.989, 5.222, 12.984], [8.291, 9.183, 14.593], [7.834, 0.795, 11.162], [2.932, 7.991, 13.592], [6.963, 6.134, 8.417], [6.933, 4.547, 8.707], [9.11, 10.172, 11.203], [4.485, 0.013, 5.439], [6.181, 1.358, 14.249], [4.47, 0.942, 7.953], [3.646, 8.168, 12.136], [0.477, 1.61, 8.096], [4.698, 9.013, 7.501], [1.615, 8.083, 7.288], [1.661, 5.361, 11.403], [10.378, 5.959, 9.516], [4.222, 6.594, 6.782], [7.57, 3.358, 11.293], [0.339, 6.747, 16.183], [10.227, 4.294, 7.438], [6.672, 10.283, 8.816], [4.9, 9.045, 11.623], [4.091, 7.524, 14.648], [5.058, 1.201, 6.436], [8.111, 5.99, 11.77], [3.952, 9.093, 6.038], [10.028, 10.48, 9.921], [4.401, 7.62, 5.501], [2.312, 8.982, 6.079], [0.42, 6.954, 7.216], [9.92, 0.036, 12.54], [8.428, 6.353, 7.714], [5.427, 3.876, 9.343], [5.656, 6.439, 7.524], [8.861, 3.846, 13.464], [4.059, 3.789, 8.377], [4.841, 1.29, 13.329], [4.958, 10.397, 12.493], [7.351, 2.124, 10.283], [4.502, 2.638, 5.985], [7.608, 0.792, 7.917], [0.862, 3.185, 7.913], [8.03, 2.126, 8.788], [7.511, 7.416, 11.178], [3.496, 4.626, 12.996], [0.622, 4.786, 10.35], [9.959, 5.845, 7.955], [2.048, 3.235, 6.813], [1.878, 6.753, 13.51], [10.395, 0.1, 8.35], [6.966, 7.106, 9.691], [1.39, 3.783, 9.34], [3.802, 5.15, 6.181], [4.589, 9.516, 10.084], [5.154, 7.762, 17.125], [8.996, 0.065, 7.488], [1.031, 4.392, 13.946], [4.87, 4.113, 12.31], [0.916, 9.347, 8.089], [8.603, 4.419, 11.983], [5.81, 2.351, 9.784], [8.646, 8.601, 11.197], [6.688, 1.162, 6.601], [9.954, 4.041, 11.158], [2.917, 7.122, 7.697], [0.866, 1.391, 15.258], [9.968, 5.542, 20.679], [1.372, 0.922, 21.352], [9.158, 0.037, 18.185], [6.717, 0.4, 25.561], [7.0, 6.16, 17.845], [10.17, 7.968, 18.887], [8.647, 6.177, 23.921], [9.294, 2.717, 20.684], [7.886, 7.949, 17.67], [9.911, 4.136, 23.18], [10.396, 9.509, 16.335], [6.399, 1.838, 16.276], [8.282, 8.506, 19.886], [6.061, 4.179, 21.082], [5.703, 10.258, 20.914], [5.501, 6.108, 20.904], [0.132, 2.489, 22.17], [5.244, 5.977, 24.431], [9.056, 7.748, 21.726], [5.585, 2.566, 22.624], [3.722, 10.245, 21.577], [3.557, 9.568, 24.389], [2.545, 1.541, 19.816], [10.279, 6.095, 22.567], [7.583, 7.755, 23.215], [3.963, 2.502, 21.265], [9.394, 2.482, 18.287], [1.081, 8.402, 21.305], [6.629, 4.978, 25.405], [6.727, 2.332, 18.223], [0.349, 7.678, 23.685], [5.477, 10.019, 24.371], [3.058, 5.213, 18.587], [6.631, 8.545, 21.505], [7.391, 2.843, 23.471], [6.275, 6.186, 22.712], [4.998, 3.346, 15.699], [3.788, 7.534, 22.083], [1.969, 2.64, 23.306], [8.677, 5.153, 17.872], [2.721, 0.712, 23.133], [6.042, 8.047, 24.541], [9.099, 10.227, 20.817], [2.823, 8.52, 20.579], [1.467, 3.424, 20.753], [6.362, 0.432, 22.754], [4.603, 4.264, 23.408], [1.482, 1.692, 18.025], [3.49, 6.708, 24.933], [2.797, 4.204, 22.222], [3.639, 5.263, 20.607], [8.186, 9.51, 16.442], [8.525, 9.434, 23.832], [9.869, 0.968, 23.276], [3.436, 1.47, 14.051], [8.881, 2.564, 25.51], [4.755, 8.743, 19.516], [1.817, 5.803, 22.898], [4.437, 1.454, 23.957], [8.283, 1.277, 19.623], [6.359, 10.323, 16.761], [8.159, 1.092, 24.392], [2.634, 8.673, 16.687], [10.199, 9.455, 22.511], [8.283, 4.219, 24.606], [6.988, 10.035, 19.361], [7.101, 6.728, 19.773], [6.52, 1.732, 20.76], [2.44, 7.836, 23.689], [1.435, 9.767, 23.437], [5.359, 3.072, 19.515], [10.031, 4.301, 19.234], [2.843, 2.628, 15.952], [1.546, 0.706, 13.242], [10.323, 8.339, 14.255], [4.927, 2.508, 12.239], [8.418, 1.2, 15.896], [1.971, 9.211, 13.907], [9.008, 6.352, 14.384], [8.342, 1.356, 13.619], [10.337, 1.284, 16.916], [10.469, 3.565, 16.218], [9.74, 4.968, 15.294], [5.911, 5.871, 15.78], [1.176, 4.817, 18.311], [1.08, 8.138, 17.629], [3.408, 5.756, 16.636], [3.502, 3.188, 18.642], [5.976, 4.598, 13.43], [2.423, 9.944, 19.008], [4.546, 0.902, 19.314], [4.473, 9.816, 17.839], [5.408, 5.099, 18.685], [7.431, 3.758, 15.642], [4.163, 0.84, 16.701], [2.522, 7.183, 19.027]]}, "structure_after_r2SCAN": {"cell_angstrom": [10.5, 10.5, 31.0], "elements": "Si O O Si Si Si Si O O Si Si O Si O O O O O O Si O O Si O O O O Si O Si O Si O O O O O O Si O O O Si O Si O Si Si O Si O Si Si O O Si O O O O O O O Si O Si O O O O O O O O O O Hf O O O O O O Hf Hf O Hf Hf Hf Hf O Hf O O Hf Hf Hf O O O O O O Hf Hf O O O O O O O Hf O O Hf O O O O O Hf O Hf O O O O O O O Hf O Hf O Hf Hf O O O Hf O Hf Hf Ca Ca Ca O O O O Ca U O U O O U O O O O O U O O O O", "tags": "111001111100101010001101100110101000101010111000011100101001101101110101111211211211111112111211211121221121112122111221211122121221121121112211111111111111111111111111", "positions_angstrom": [[4.194, 7.172, 16.043], [5.048, 4.807, 10.696], [6.105, 8.242, 11.832], [3.596, 3.694, 6.829], [5.059, 10.08, 8.649], [5.915, 4.87, 15.007], [1.96, 5.441, 13.016], [7.9, 9.555, 14.699], [7.77, 0.799, 11.097], [2.665, 8.287, 13.552], [6.963, 6.134, 8.417], [6.933, 4.547, 8.707], [9.047, 10.198, 11.164], [4.485, 0.013, 5.439], [5.893, 1.7, 14.329], [4.47, 0.942, 7.953], [3.501, 8.542, 12.18], [0.477, 1.61, 8.096], [4.698, 9.013, 7.501], [1.615, 8.083, 7.288], [1.56, 5.265, 11.463], [10.413, 5.986, 9.5], [4.222, 6.594, 6.782], [7.514, 3.355, 11.369], [-0.011, 7.074, 16.089], [10.227, 4.294, 7.438], [6.672, 10.283, 8.816], [4.835, 9.27, 11.662], [3.782, 7.861, 14.651], [5.058, 1.201, 6.436], [7.992, 6.047, 11.652], [3.952, 9.093, 6.038], [10.026, 10.496, 9.926], [4.401, 7.62, 5.501], [2.312, 8.982, 6.079], [0.42, 6.954, 7.216], [9.744, 0.039, 12.566], [8.428, 6.353, 7.714], [5.411, 3.921, 9.348], [5.656, 6.439, 7.524], [8.926, 4.16, 13.442], [4.059, 3.789, 8.377], [4.657, 1.561, 13.296], [5.023, 10.669, 12.472], [7.33, 2.171, 10.281], [4.502, 2.638, 5.985], [7.608, 0.792, 7.917], [0.862, 3.185, 7.913], [8.03, 2.126, 8.788], [7.388, 7.493, 11.133], [3.533, 5.061, 12.985], [0.572, 4.769, 10.339], [9.959, 5.845, 7.955], [2.048, 3.235, 6.813], [1.683, 7.008, 13.322], [10.395, 0.1, 8.35], [6.883, 7.177, 9.634], [1.39, 3.783, 9.34], [3.802, 5.15, 6.181], [4.537, 9.648, 10.098], [4.782, 8.229, 17.11], [8.996, 0.065, 7.488], [1.18, 4.597, 14.12], [4.835, 4.407, 12.284], [0.916, 9.347, 8.089], [8.533, 4.509, 11.934], [5.787, 2.406, 9.81], [8.553, 8.643, 11.148], [6.688, 1.162, 6.601], [9.816, 4.05, 11.026], [2.917, 7.122, 7.697], [0.714, 1.701, 15.419], [9.542, 6.047, 20.72], [0.972, 1.452, 21.411], [8.749, 0.504, 18.184], [6.29, 0.911, 25.602], [6.694, 6.541, 17.945], [9.807, 8.454, 18.944], [8.22, 6.687, 23.962], [8.922, 3.162, 20.698], [7.509, 8.364, 17.726], [9.484, 4.647, 23.22], [10.007, 9.839, 16.412], [6.336, 2.388, 16.258], [7.873, 8.972, 19.963], [5.643, 4.642, 21.125], [5.3, 10.762, 20.936], [5.112, 6.558, 20.949], [-0.29, 3.002, 22.252], [4.817, 6.487, 24.471], [8.65, 8.251, 21.781], [5.158, 3.085, 22.674], [3.281, 10.768, 21.538], [3.13, 10.079, 24.43], [2.19, 1.974, 19.894], [9.853, 6.604, 22.619], [7.156, 8.265, 23.256], [3.55, 2.984, 21.302], [8.996, 2.951, 18.254], [0.701, 8.887, 21.374], [6.202, 5.489, 25.445], [6.365, 2.84, 18.223], [-0.078, 8.188, 23.726], [5.05, 10.53, 24.411], [2.698, 5.662, 18.616], [6.236, 9.064, 21.531], [6.964, 3.354, 23.512], [5.852, 6.699, 22.747], [4.862, 3.781, 15.624], [3.392, 8.048, 22.128], [1.542, 3.15, 23.346], [8.339, 5.57, 18.056], [2.294, 1.222, 23.174], [5.615, 8.558, 24.582], [8.718, 10.709, 20.837], [2.421, 8.989, 20.624], [1.01, 3.986, 20.809], [5.935, 0.943, 22.794], [4.176, 4.774, 23.448], [1.02, 2.212, 18.235], [3.063, 7.219, 24.974], [2.368, 4.728, 22.264], [3.232, 5.76, 20.641], [7.788, 9.937, 16.579], [8.098, 9.945, 23.873], [9.442, 1.479, 23.317], [3.203, 1.707, 13.916], [8.454, 3.074, 25.551], [4.366, 9.226, 19.522], [1.39, 6.313, 22.939], [4.01, 1.965, 23.998], [7.895, 1.741, 19.653], [5.997, 10.918, 16.787], [7.732, 1.603, 24.432], [2.195, 9.012, 16.696], [9.777, 9.962, 22.577], [7.856, 4.73, 24.647], [6.607, 10.501, 19.397], [6.704, 7.195, 19.836], [6.142, 2.207, 20.771], [2.013, 8.346, 23.729], [1.008, 10.277, 23.478], [4.982, 3.527, 19.53], [9.754, 4.735, 19.372], [2.596, 3.18, 15.676], [1.233, 0.992, 13.34], [9.991, 8.711, 14.309], [4.786, 2.804, 12.244], [8.211, 1.627, 15.791], [1.66, 9.463, 13.884], [8.864, 6.684, 14.161], [7.867, 0.974, 13.599], [10.033, 1.787, 16.973], [10.244, 3.985, 16.231], [9.59, 5.367, 15.192], [5.641, 6.318, 15.76], [0.802, 5.399, 18.344], [0.69, 8.542, 17.684], [3.121, 6.137, 16.652], [3.111, 3.652, 18.704], [5.958, 4.935, 13.368], [2.015, 10.382, 19.009], [4.187, 1.379, 19.296], [4.045, 10.25, 17.844], [5.041, 5.541, 18.717], [7.308, 4.32, 15.623], [3.472, 1.091, 16.706], [2.159, 7.662, 19.046]]}, "run_times": ["melt and quench of 2 cells with the learned potential PET-MAD, 64 runs (168 atoms): 3,967 to 7,503 s each on 4 vCPUs (AMD EPYC).", "r²SCAN relaxation, 128 runs (168 atoms): 435 to 2,648 s each on 16 vCPUs (AMD EPYC, Intel Xeon).", "HSE06 single point, 4 runs (168 atoms): 721 to 2,052 s each on 16 vCPUs (AMD EPYC, Intel Xeon)."]}